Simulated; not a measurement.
{"formula": "Ca6N3Br2Cl", "space_group": "P-3m1", "property": "band gap under pressure", "method": {"name": "r²SCAN, from cells of slightly less and more volume with the shape and atoms relaxed, at 0 K", "program": "dft", "known_error": "In our tests of r²SCAN on nine mostly stiff crystals without moments, the gap's dE/d ln V was on average 1.0 eV from the measured one and its dE/dP 7 meV per GPa, though a soft crystal's error per GPa can be many times that."}, "notes": ["The remaining notes are on the crystal's structure and ground state.", "The gap in r²SCAN is typically 20 to 30% too narrow, by our tests."], "values": {"gap_slope_with_pressure_meV_per_GPa": -29.2, "gap_slope_with_log_volume_eV": 1.81, "least_direct_gap_slope_with_log_volume_eV": 1.81, "hydrostatic_bulk_modulus_GPa": 62.0}, "structure": {"cell": {"a": 3.684, "c": 20.294}, "sites": [["Ca", "2c", 0, 0, 0.2789], ["Ca", "2d", "1/3", "2/3", 0.0599], ["Ca", "2d", "1/3", "2/3", 0.6012], ["N", "1a", 0, 0, 0], ["N", "2d", "1/3", "2/3", 0.3389], ["Br", "2d", "1/3", "2/3", 0.8306], ["Cl", "1b", 0, 0, 0.5]], "relaxed_in": "r²SCAN", "starting_structure": "a calculated one from the Materials Project"}, "ground_state": {"method": "r²SCAN", "program": "dft", "energy_above_hull_meV_per_atom": 1, "band_gap_eV": 2.77, "magnetic_order": "none"}, "notes_on_the_results": {"notes": ["With 2% less and more volume (steps of 0.02 in ln V), and the shape and atoms relaxed, the pressure changes by +1.29 and −1.19 GPa, which is a bulk modulus of 62.0 GPa. Each 1% of volume changes a by 0.30% and c by 0.40%.", "The r²SCAN gap changes by −37 meV when squeezed and by +35 meV when stretched, so dE/d ln V is 1.81 eV and dE/dP is −29.2 meV per GPa.", "The gap stays direct, so the least direct gap has nearly the same slope."]}, "run_times": {"this_property": ["r²SCAN relaxation in a fixed cell, 5 runs (12 atoms, 200 k-points): from 7 s (1 step) to 10 s (3 steps) on 16 vCPUs (Intel Xeon), summing to 43 s.", "r²SCAN single point with band energies, 3 runs (12 atoms, bands at 26 k-points): from 8 s (36 k-points) to 11 s (98 k-points) on 4 vCPUs (Intel Xeon), summing to 28 s.", "Together these used 13 vCPU-minutes."]}}